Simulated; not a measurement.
{"material": "amorphous SiO₂/largely crystalline HfO₂ with an oxide layer of 75% Ge and 25% Pa", "family": "dipole layers between amorphous silica and largely crystalline hafnia", "design": {"dopant": "Pa", "codopant": "Ge", "share": 75}, "added_cations_1e14_per_cm2": {"Ge": 5.44, "Pa": 1.81}, "method": "Learned potentials made this structure. NEP89 quenched the two films, and PET-MAD relaxed them, and then, with every mass set to 25 u, melted the middle of the stack at 5000 K, held it at 3200 K for 4.5 ps, cooled it to 1400 K in 9 ps and then to 100 K, and relaxed it. r²SCAN at 500 eV (PAW, Γ point, dipole correction) then relaxed it for up to 12 steps, towards 0.12 eV/Å. Atoms tagged 0 stayed where the potentials put them, and those tagged 2 moved as one body. The undoped stacks' and crystalline oxides' values were calculated beforehand in the DFT code, with the same PAW files. A threshold shift is the vacuum step of a blank, which is the same stack with a layer of HfO₂, less this stack's.", "check_against_measurements": "This method missed its check: for six elements, differences between mean shifts were 0.32 V off, where 0.25 was allowed and predicting no change gives 0.44. That supports a large change's direction, and not its size. The other quantities are unchecked. No measured shift was compared for Ge. No measured shift was compared for Pa.", "limits": "There is no silicon channel, gate metal or fixed charge, and the layer was put at the interface by hand. The potentials have no explicit long-range electrostatics. PET-MAD's energies favour large dipoles more than r²SCAN's do, so it probably exaggerates differences between layers. The slab's free faces can set its gap. The melt's height is fixed by an assumed volume for each oxide, which the added thickness mostly repeats.", "note": "This is one small glass. Its step scatters from glass to glass by 0.6 to 1.2 V, depending on the layer, so only the mean of many is a prediction. A state's shares are as the DFT code divides it among the atoms, and another division would give other shares.", "zero_of_the_shifts": "The blank only adds HfO₂ to HfO₂, which should shift nothing, yet its vacuum step lies 0.26 ± 0.05 V from that of the stack with no layer, for an unknown cause. So the zero of these shifts is unsure by about that much, and those from the blank were mostly more negative than the measured ones. This layer's mean shift is negative from the blank and positive from the stack with no layer, so the calculation doesn't show which way it moves a threshold.", "threshold_shift_of_all_cells_V": {"mean": -0.126, "standard_error": 0.066, "cells": 125, "mean_from_the_stack_with_no_layer": 0.135}, "r2SCAN": {"vacuum_step_hafnia_less_silica_eV": -1.876, "slab_gap_eV": 3.027, "highest_filled_state_shares": {"O": 0.95, "Si": 0.0, "Hf": 0.04, "Ge": 0.01, "Pa": 0.0}, "lowest_empty_state_shares": {"O": 0.11, "Si": 0.0, "Hf": 0.0, "Ge": 0.0, "Pa": 0.89}, "threshold_shift_V": 0.647, "largest_force_left_eV_per_angstrom": 0.108, "dopants": {"Ge": {"effective_coordination_number": 4.25, "oxygen_bond_angstrom": 1.774, "share_of_its_oxygens_on_Si": 0.05, "share_of_its_oxygens_on_Hf": 0.65}, "Pa": {"effective_coordination_number": 5.96, "oxygen_bond_angstrom": 2.228, "share_of_its_oxygens_on_Si": 0.0, "share_of_its_oxygens_on_Hf": 0.73}}, "Si_O_Si_bridges": 47, "oxygens_on_one_Si": 2, "O_O_bonds": 0}, "structure_from_the_learned_potentials": {"cell_angstrom": [10.5, 10.5, 29.0], "elements": "O Si O O Si Si O O O O O Si O Si O Si O O Si O O O O Si Si O Si O Si O Si O O O Si Si O O Si O O O Si O Si O Si Si Si O O O Si Si O O O Si O O O O O O O Si O O O O O O O O O Hf Hf O O O O O O O O Hf O O O O O O O Hf O O O O O O Hf Hf O O O O Hf O Hf Hf O O O Hf Hf O O O O Hf O O O Hf O Hf O O O Hf Hf Hf O Hf O Hf O Hf Hf Hf Hf O O Hf O O Ge O O O Pa O O O O O Ge O Ge Pa O O O O O Ge O Ge Ge", "tags": "1000001100100110001011011011110010101011100100010011000011100010000010102122111222221221122212122111122111111221111212211121222222222211112211111111111111111111111111111", "positions_angstrom": [[8.355, 9.521, 9.436], [5.124, 1.172, 6.036], [5.323, 3.706, 8.374], [8.865, 1.651, 5.739], [7.66, 2.62, 6.258], [10.136, 1.412, 6.709], [7.88, 1.646, 12.492], [3.955, 0.361, 10.136], [8.237, 4.099, 6.006], [4.528, 6.225, 8.38], [0.284, 8.549, 12.032], [8.641, 9.618, 7.866], [7.549, 8.554, 5.015], [3.185, 1.301, 12.784], [2.893, 2.574, 11.824], [0.167, 6.698, 8.4], [8.772, 8.165, 7.164], [3.753, 8.69, 8.841], [2.913, 10.025, 9.237], [9.89, 0.076, 7.588], [9.848, 4.376, 9.939], [4.77, 0.993, 12.478], [0.75, 8.021, 7.604], [9.752, 7.474, 11.371], [0.984, 9.984, 11.629], [2.434, 0.303, 7.9], [7.247, 8.796, 10.382], [8.2, 7.972, 11.404], [2.263, 3.544, 10.718], [3.312, 4.279, 9.754], [5.025, 7.752, 8.425], [9.002, 6.321, 5.196], [6.061, 1.801, 10.116], [10.246, 2.674, 7.738], [9.251, 1.78, 11.688], [6.013, 2.256, 8.571], [10.342, 0.599, 11.872], [3.163, 4.462, 6.977], [10.225, 2.901, 9.329], [1.413, 4.687, 11.509], [6.311, 9.872, 11.126], [3.552, 1.296, 5.656], [1.809, 5.321, 6.675], [2.268, 10.479, 12.493], [9.44, 5.14, 6.224], [1.423, 5.681, 8.228], [2.34, 0.419, 6.29], [10.293, 4.61, 11.509], [8.935, 7.883, 5.556], [7.305, 10.165, 7.142], [1.562, 9.778, 10.112], [9.81, 3.256, 12.296], [4.047, 4.688, 8.369], [1.264, 8.144, 6.055], [5.156, 1.198, 7.674], [0.493, 4.634, 5.954], [6.248, 7.871, 9.495], [5.313, 0.637, 10.987], [9.169, 1.918, 10.065], [9.471, 5.82, 7.702], [0.996, 1.225, 5.884], [10.416, 8.448, 5.151], [9.73, 6.007, 12.113], [2.024, 6.709, 5.808], [6.22, 2.295, 5.546], [6.49, 9.203, 6.093], [7.465, 2.416, 7.862], [5.609, 8.139, 6.949], [10.259, 7.192, 9.858], [2.268, 9.375, 5.768], [1.25, 2.622, 9.833], [5.518, 10.246, 5.359], [4.447, 5.028, 23.935], [6.991, 1.943, 15.96], [6.932, 10.277, 22.168], [8.406, 3.277, 23.555], [9.42, 6.623, 19.904], [2.624, 6.63, 19.147], [6.027, 10.442, 18.268], [1.682, 3.274, 22.169], [4.449, 8.526, 23.932], [6.929, 3.278, 22.172], [9.654, 3.286, 21.967], [4.45, 1.527, 23.932], [0.338, 1.583, 16.706], [5.817, 5.028, 22.462], [4.407, 10.279, 21.975], [1.31, 7.463, 17.246], [8.725, 3.317, 17.903], [1.682, 6.774, 22.171], [2.007, 1.522, 23.982], [9.702, 1.529, 23.921], [4.59, 3.595, 15.12], [0.568, 5.024, 22.454], [3.258, 1.858, 17.082], [7.261, 8.528, 23.983], [2.006, 5.022, 23.984], [8.39, 1.485, 19.635], [3.589, 5.959, 16.6], [5.624, 1.461, 20.398], [1.846, 1.323, 18.402], [0.571, 8.523, 22.452], [4.403, 6.779, 21.977], [8.408, 6.46, 18.088], [5.676, 8.583, 20.274], [0.348, 1.546, 20.314], [7.184, 1.636, 17.884], [3.239, 4.142, 18.766], [8.009, 2.439, 14.361], [0.572, 1.523, 22.451], [7.262, 1.526, 23.982], [7.165, 4.356, 14.062], [0.568, 9.604, 15.614], [9.5, 10.336, 19.803], [4.468, 3.132, 19.87], [2.007, 8.525, 23.983], [8.6, 10.443, 17.372], [6.931, 6.777, 22.173], [1.684, 10.275, 22.166], [2.078, 5.302, 17.677], [6.814, 5.155, 16.49], [0.796, 3.255, 18.412], [9.7, 5.029, 23.928], [9.703, 3.264, 19.786], [9.702, 8.526, 23.923], [8.408, 6.775, 23.556], [4.402, 3.282, 21.977], [9.654, 6.778, 21.967], [7.26, 5.027, 23.985], [3.152, 3.273, 23.561], [8.408, 10.276, 23.553], [5.819, 1.526, 22.461], [9.657, 10.278, 21.967], [3.154, 10.273, 23.558], [0.0, 5.223, 17.061], [6.884, 5.005, 18.594], [3.15, 1.543, 19.916], [4.417, 6.948, 19.952], [3.154, 6.773, 23.561], [5.82, 8.528, 22.46], [4.477, 10.311, 19.81], [5.444, 5.038, 20.312], [5.972, 3.192, 18.436], [1.829, 8.568, 18.92], [8.054, 7.82, 15.906], [2.802, 8.042, 14.884], [9.842, 0.226, 16.099], [5.202, 6.375, 14.459], [1.759, 3.853, 15.992], [0.253, 5.137, 20.236], [8.868, 5.95, 15.72], [0.302, 8.298, 20.283], [9.439, 3.689, 15.278], [9.157, 0.84, 14.673], [8.23, 4.912, 20.098], [0.031, 6.91, 14.822], [10.453, 3.379, 16.747], [8.376, 8.628, 19.479], [4.205, 7.255, 15.619], [6.969, 8.49, 17.743], [5.286, 8.382, 16.42], [5.788, 6.721, 18.455], [3.229, 8.666, 20.347], [3.06, 10.05, 18.292], [2.862, 1.682, 14.307], [5.798, 4.826, 15.031], [0.538, 10.187, 18.53], [3.133, 2.771, 15.634], [1.185, 7.995, 15.564]]}, "structure_after_r2SCAN": {"cell_angstrom": [10.5, 10.5, 29.0], "elements": "O Si O O Si Si O O O O O Si O Si O Si O O Si O O O O Si Si O Si O Si O Si O O O Si Si O O Si O O O Si O Si O Si Si Si O O O Si Si O O O Si O O O O O O O Si O O O O O O O O O Hf Hf O O O O O O O O Hf O O O O O O O Hf O O O O O O Hf Hf O O O O Hf O Hf Hf O O O Hf Hf O O O O Hf O O O Hf O Hf O O O Hf Hf Hf O Hf O Hf O Hf Hf Hf Hf O O Hf O O Ge O O O Pa O O O O O Ge O Ge Pa O O O O O Ge O Ge Ge", "tags": "1000001100100110001011011011110010101011100100010011000011100010000010102122111222221221122212122111122111111221111212211121222222222211112211111111111111111111111111111", "positions_angstrom": [[8.38, 9.49, 9.437], [5.124, 1.172, 6.036], [5.323, 3.706, 8.374], [8.865, 1.651, 5.739], [7.66, 2.62, 6.258], [10.136, 1.412, 6.709], [8.036, 1.534, 12.607], [3.986, 0.368, 10.113], [8.237, 4.099, 6.006], [4.528, 6.225, 8.38], [0.312, 8.522, 12.042], [8.641, 9.618, 7.866], [7.549, 8.554, 5.015], [3.258, 1.26, 12.773], [2.939, 2.518, 11.8], [0.167, 6.698, 8.4], [8.772, 8.165, 7.164], [3.753, 8.69, 8.841], [2.936, 10.028, 9.228], [9.89, 0.076, 7.588], [9.872, 4.356, 9.967], [4.827, 0.936, 12.454], [0.75, 8.021, 7.604], [9.779, 7.446, 11.382], [1.044, 9.943, 11.637], [2.434, 0.303, 7.9], [7.272, 8.753, 10.37], [8.217, 7.921, 11.401], [2.29, 3.501, 10.719], [3.308, 4.264, 9.747], [5.025, 7.752, 8.425], [9.002, 6.321, 5.196], [6.099, 1.787, 10.112], [10.246, 2.674, 7.738], [9.309, 1.726, 11.667], [6.013, 2.256, 8.571], [10.418, 0.574, 11.795], [3.163, 4.462, 6.977], [10.237, 2.886, 9.331], [1.45, 4.632, 11.539], [6.347, 9.845, 11.101], [3.552, 1.296, 5.656], [1.809, 5.321, 6.675], [2.303, 10.451, 12.538], [9.44, 5.14, 6.224], [1.423, 5.681, 8.228], [2.34, 0.419, 6.29], [10.335, 4.579, 11.528], [8.935, 7.883, 5.556], [7.305, 10.165, 7.142], [1.621, 9.739, 10.13], [9.865, 3.203, 12.314], [4.047, 4.688, 8.369], [1.264, 8.144, 6.055], [5.156, 1.198, 7.674], [0.493, 4.634, 5.954], [6.259, 7.848, 9.486], [5.352, 0.606, 10.959], [9.16, 1.916, 10.064], [9.471, 5.82, 7.702], [0.996, 1.225, 5.884], [10.416, 8.448, 5.151], [9.791, 5.982, 12.138], [2.024, 6.709, 5.808], [6.22, 2.295, 5.546], [6.49, 9.203, 6.093], [7.465, 2.416, 7.862], [5.609, 8.139, 6.949], [10.272, 7.168, 9.867], [2.268, 9.375, 5.768], [1.256, 2.596, 9.839], [5.518, 10.246, 5.359], [5.139, 4.884, 23.953], [7.585, 1.864, 16.02], [7.623, 10.132, 22.185], [9.098, 3.133, 23.572], [10.069, 6.492, 19.902], [3.263, 6.525, 19.176], [6.658, 10.291, 18.285], [2.373, 3.129, 22.186], [5.141, 8.381, 23.949], [7.62, 3.134, 22.19], [10.346, 3.141, 21.985], [5.141, 1.382, 23.95], [0.875, 1.472, 16.762], [6.508, 4.884, 22.48], [5.099, 10.135, 21.992], [1.835, 7.348, 17.325], [9.33, 3.182, 17.946], [2.374, 6.629, 22.188], [2.699, 1.377, 24.0], [10.393, 1.385, 23.938], [5.12, 3.416, 15.066], [1.26, 4.88, 22.471], [3.784, 1.748, 17.032], [7.953, 8.384, 24.001], [2.698, 4.877, 24.001], [9.072, 1.32, 19.648], [4.107, 5.785, 16.668], [6.296, 1.313, 20.415], [2.468, 1.188, 18.42], [1.263, 8.379, 22.469], [5.095, 6.635, 21.994], [8.965, 6.346, 18.078], [6.346, 8.441, 20.266], [1.025, 1.413, 20.332], [7.816, 1.484, 17.927], [3.85, 4.018, 18.859], [8.53, 2.371, 14.397], [1.264, 1.379, 22.468], [7.954, 1.382, 24.0], [7.737, 4.328, 14.17], [1.104, 9.477, 15.627], [10.17, 10.166, 19.85], [5.112, 2.993, 19.9], [2.699, 8.381, 24.0], [9.165, 10.284, 17.323], [7.622, 6.632, 22.19], [2.376, 10.13, 22.183], [2.613, 5.146, 17.81], [7.306, 5.01, 16.556], [1.424, 3.141, 18.437], [10.392, 4.885, 23.946], [10.35, 3.117, 19.808], [10.394, 8.381, 23.941], [9.099, 6.631, 23.573], [5.094, 3.138, 21.995], [10.346, 6.634, 21.984], [7.952, 4.882, 24.003], [3.844, 3.128, 23.579], [9.1, 10.131, 23.57], [6.511, 1.382, 22.478], [10.349, 10.133, 21.984], [3.846, 10.129, 23.576], [0.519, 5.11, 17.149], [7.497, 4.861, 18.637], [3.815, 1.402, 19.91], [5.058, 6.81, 19.978], [3.845, 6.629, 23.579], [6.512, 8.383, 22.478], [5.128, 10.179, 19.824], [6.116, 4.893, 20.34], [6.607, 3.04, 18.48], [2.478, 8.451, 18.95], [8.565, 7.667, 15.951], [3.328, 7.905, 14.97], [10.406, 0.143, 16.069], [5.684, 6.237, 14.522], [2.287, 3.792, 16.044], [0.938, 5.022, 20.216], [9.391, 5.8, 15.782], [0.97, 8.188, 20.326], [10.002, 3.602, 15.328], [9.758, 0.814, 14.644], [8.908, 4.795, 20.121], [0.55, 6.771, 14.91], [11.035, 3.276, 16.776], [9.057, 8.472, 19.505], [4.718, 7.107, 15.715], [7.571, 8.342, 17.774], [5.797, 8.208, 16.561], [6.417, 6.581, 18.502], [3.895, 8.539, 20.371], [3.693, 9.93, 18.312], [3.054, 1.688, 14.304], [6.295, 4.696, 15.095], [1.163, 10.052, 18.54], [3.612, 2.69, 15.606], [1.707, 7.861, 15.634]]}, "run_times": ["melt and quench of 2 cells with the learned potential PET-MAD, 64 runs (169 atoms): 3,075 to 6,263 s each on 4 vCPUs (AMD EPYC, Intel Xeon).", "r²SCAN relaxation, 128 runs (169 atoms): 196 to 2,552 s each on 16 vCPUs (AMD EPYC, Intel Xeon).", "HSE06 single point, 4 runs (169 atoms): 433 to 587 s each on 16 vCPUs (AMD EPYC)."]}